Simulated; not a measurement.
{"formula": "Cs3B6H12Se4Br", "space_group": "P6_3mc", "property": "refractive index and optical absorption", "method": {"name": "r²SCAN by independent particles, moved to HSE06's gap, without excitons, local fields, phonons or spin–orbit coupling", "program": "dft", "known_error": "In our tests on 54 crystals with direct gaps over 1.2 eV, it missed the refractive index measured below the gap by 3% on average, while Abbe numbers were about a quarter too high, and absorption near the edge was often only half the measured."}, "notes": ["Coordinates of k are in the reciprocal axes of the conventional cell.", "The remaining notes are on the crystal's structure and ground state.", "The gap in r²SCAN is typically 20 to 30% too narrow, by our tests."], "caution": "Some of these results are doubtful; see the notes after them.", "values": {"refractive_index_at_long_wavelengths": 1.82, "electronic_permittivity": 3.3, "refractive_index_at_589_nm": 1.85, "refractive_index_at_589_nm_by_polarisation": {"across c": 1.85, "along c": 1.86}, "birefringence_at_long_wavelengths": 0.007, "birefringence_at_589_nm": 0.007, "abbe_number": 33, "onset_of_direct_absorption_at_1_per_μm_eV": 5.66, "onset_above_band_gap_eV": 0.04, "onset_of_direct_absorption_at_10_per_μm_eV": 5.76, "direct_absorption_at_589_nm_per_μm": 0, "efficiency_of_an_ideal_solar_cell_0.5_μm_thick_by_direct_absorption_percent": 0.0}, "structure": {"cell": {"a": 10.721, "c": 8.887}, "sites": [["Cs", "6c", 0.1558, 0.8442, 0], ["B", "6c", 0.2308, 0.7692, 0.3657], ["B", "6c", 0.4363, 0.5637, 0.6689], ["H", "6c", 0.4338, 0.5662, 0.8046], ["H", "6c", 0.4963, 0.5037, 0.6174], ["H", "12d", 0.1076, 0.4044, 0.3236], ["Se", "2b", "1/3", "2/3", 0.2765], ["Se", "6c", 0.2258, 0.7742, 0.5969], ["Br", "2a", 0, 0, 0.254]], "relaxed_in": "r²SCAN", "starting_structure": "a calculated one from the Materials Project"}, "ground_state": {"method": "r²SCAN", "program": "dft", "energy_above_hull_meV_per_atom": 0, "magnetic_order": "none"}, "notes_on_the_results": {"notes": ["Every transition is moved up by 0.61 eV, which makes the least direct gap 5.66 eV, as in HSE06. The band gap in HSE06 is 5.62 eV, and without phonons nothing is absorbed between the two.", "The transition across r²SCAN's least direct gap, at a point near k = (0.19, 0.01, 0.29), is weak: its Kane energy 2|p|²/m is 0.15 eV, as a mean over polarisations (0.22 across c and 0.02 along c). That is summed over the 2 transitions within about 0.03 eV of the lowest. The first transition at that point whose mean Kane energy is 1 eV or more lies 0.71 eV higher.", "The polarisations' onsets lie close together: their spread, from where one reaches 1 per μm to where all do, is 0.01 eV.", "Up to 13 eV, the mean ε₂, smoothed, has peaks of 2.2 at 6.4 eV, 6.5 at 7.9 eV and 6.9 at 9.1 eV.", "Spin–orbit coupling, which is left out, narrows the band gap by 0.10 eV, and may move the onsets by as much.", "The onsets share the error of HSE06's gap. In our tests on crystals other than halides to which it gave 4 to 6 eV, HSE06 missed 14 measured band gaps by 0.4 eV on average, nearly always too narrow, and 28 edges of absorption by as much, either way."]}, "run_times": {"this_property": ["HSE06 single point with band energies (52 atoms, 12 k-points, bands at 6 k-points): 2.0 min on 32 vCPUs (AMD EPYC).", "r²SCAN single point with independent-particle optics, 2 runs (52 atoms, 36 k-points): 36 s (1 k-point for the optics, 107 empty bands) and 16 min (177 empty bands) on 16 vCPUs (AMD EPYC).", "Together these used 5.5 vCPU-hours."]}}